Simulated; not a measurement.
{"series": "the N vacancy in a stack of Al₂O₃ on Al₀.₂₅Ga₀.₇₅N(0001), by its depth at interface 1, the Ga face, (0001), of Al₀.₂₅Ga₀.₇₅N under Al₂O₃", "what_changes": "its depth, and with it the local bonds and strain, and the potential of any built-in field, which in a glass is an accident of this small cell", "about": "These values are gathered from the members' own records, and the series may have further members that aren't given here. A pair of members is compared in the methods that have both. The methods disagree on it if two put it in opposite orders, each by more than any stated margin, and it's otherwise too close to tell if one is within that margin. Signs are counted likewise. A percentage is null where the mean size is within the margin. Agreement between methods doesn't show that they're right.", "quantities": [{"quantity": "the level +3/+2, in eV over the valence edge of Al₀.₂₅Ga₀.₇₅N", "methods_and_checks": ["Plane-wave PAW DFT, with waves that fade out about a cutoff of 510 eV and end at 561, the one k-point (¼, ¼, ¼) and 0.01 eV of Gaussian smearing. The meta-GGA r²SCAN and the screened hybrid HSE06 each relaxed all the atoms, at a fixed lattice. Each cell is a periodic stack of 200 to 350 atoms or so, and a charge's images are corrected for in a model of layered dielectrics. Each charge has the lowest form that a search found near that site with the charge kept at the defect. Where a level lies outside the stack's gap, one of its charges is only metastable, and may lie several eV over a form that gives its carrier to the bands. A layer's band edges are calculated apart, in the same functional on a k-mesh, and lined up by the potential at its inner atoms. They are the bulk material's, and lack a thin layer's confinement, though a monolayer's are those of the lone sheet. A crystal's have r²SCAN's shift from spin–orbit coupling, which nothing else has, and a glass's lie in the tails of its bands. Against 10 measured levels of dangling bonds at Si and SiC under SiO₂, HSE06 was 0.58 eV off on average (28% of the gap). That failed our check, as it did no better between like cases than predicting no change. On Si its +1/0 levels were on average 0.31 eV too low (28%), and its 0/−1 levels 0.13 eV too high (12%). On SiC those of a C adatom over a second-layer C, which may not be the measured centre, were 2.01 eV too high (62%). On the hollow site, which was tried afterwards, its +1/0 level was 0.43 eV too low (13%), and its 0/−1 level 0.92 eV too high (28%). Against 46 measured levels of main-group defects in bulk crystals, placed in the middle of such stacks' channels, HSE06 gave a value for 43, and was 0.13 eV off on average (7% of the gap). That missed our marks, but beat predicting no change between like cases. Against 24 measured levels of transition metals placed likewise, HSE06 was 0.18 eV off on average (13% of the gap). That passed our check. Against 9 measured levels in insulators, which are less surely assigned, HSE06 gave a value for 7, and was 0.54 eV off on average (8% of the insulator's calculated gap), mostly too low. That missed our marks, but beat predicting no change between like cases. Against 36 measured valence offsets at insulators, HSE06 was 0.73 eV off on average (36% of their size), mostly too low. That missed our marks, but beat predicting no change between like cases. HSE06's isotropic hyperfine couplings were a median of 22% from 9 measured ones. That missed our marks, but beat predicting no change between like cases. On Al₂O₃ on Al₀.₂₅Ga₀.₇₅N(0001): The disorder of so small a cell leaves a built-in field of about 0.6 V/nm in the film, in HSE06, which shifts its levels with depth. The Al₂O₃ has partly ordered, following the crystal, with its O in five planes, so it is no true glass, though its band edges are taken as the glass's."], "members": [{"member": "6.1 Å into the Al₀.₂₅Ga₀.₇₅N from interface 2, the N face, (000-1), of Al₀.₂₅Ga₀.₇₅N under Al₂O₃ (at N65, which was bonded to three Ga and one Al)", "note": "In HSE06 these two charges are never the lowest together.", "HSE06": 0.6, "HISS": 1.01, "TASK": 0.09, "r²SCAN": 0.01}, {"member": "4.0 Å into the Al₀.₂₅Ga₀.₇₅N from interface 1, the Ga face, (0001), of Al₀.₂₅Ga₀.₇₅N under Al₂O₃ (at N92, which was bonded to two Al and two Ga)", "note": "In HSE06 these two charges are never the lowest together.", "HSE06": 0.62, "HISS": 1.04, "TASK": 0.07, "r²SCAN": 0.01}, {"member": "1.5 Å into the Al₀.₂₅Ga₀.₇₅N from interface 1, the Ga face, (0001), of Al₀.₂₅Ga₀.₇₅N under Al₂O₃ (at N122, which was bonded to three Ga and one Al)", "note": "In HSE06 these two charges are never the lowest together. In HSE06's charge +3, +2 and +1 a neighbouring O has moved into the vacant site and left its own, which makes another defect. So a level between such a charge and another joins two different defects. In HSE06 these atoms have left their sites in the clean stack, by up to 2.6 Å: in charge +3, O181. The energies and levels of such a charge include that rearrangement.", "HSE06": 2.79, "HISS": 3.3, "TASK": 2.34, "r²SCAN": 2.1}], "agreement": {"margin": 0.05, "HISS against HSE06": {"on_each_member's_sign": {"agree": 3, "disagree": 0}, "on_each_pair's_order": {"agree": 2, "disagree": 0, "too_close_to_tell": 1}, "mean_difference": 0.447, "mean_absolute_difference_as_percent_of_the_mean_size": 33.4, "mean_absolute_difference_in_changes_between_members_as_percent_of_their_mean_size": 4.6}, "TASK against HSE06": {"on_each_member's_sign": {"agree": 3, "disagree": 0}, "on_each_pair's_order": {"agree": 2, "disagree": 0, "too_close_to_tell": 1}, "mean_difference": -0.503, "mean_absolute_difference_as_percent_of_the_mean_size": 37.7, "mean_absolute_difference_in_changes_between_members_as_percent_of_their_mean_size": 4.6}, "r²SCAN against HSE06": {"on_each_member's_sign": {"agree": 1, "disagree": 0, "too_close_to_tell": 2}, "on_each_pair's_order": {"agree": 2, "disagree": 0, "too_close_to_tell": 1}, "mean_difference": -0.63, "mean_absolute_difference_as_percent_of_the_mean_size": 47.1, "mean_absolute_difference_in_changes_between_members_as_percent_of_their_mean_size": 4.6}}}, {"quantity": "the level +3/+1, in eV over the valence edge of Al₀.₂₅Ga₀.₇₅N", "methods_and_checks": ["Plane-wave PAW DFT, with waves that fade out about a cutoff of 510 eV and end at 561, the one k-point (¼, ¼, ¼) and 0.01 eV of Gaussian smearing. The meta-GGA r²SCAN and the screened hybrid HSE06 each relaxed all the atoms, at a fixed lattice. Each cell is a periodic stack of 200 to 350 atoms or so, and a charge's images are corrected for in a model of layered dielectrics. Each charge has the lowest form that a search found near that site with the charge kept at the defect. Where a level lies outside the stack's gap, one of its charges is only metastable, and may lie several eV over a form that gives its carrier to the bands. A layer's band edges are calculated apart, in the same functional on a k-mesh, and lined up by the potential at its inner atoms. They are the bulk material's, and lack a thin layer's confinement, though a monolayer's are those of the lone sheet. A crystal's have r²SCAN's shift from spin–orbit coupling, which nothing else has, and a glass's lie in the tails of its bands. Against 10 measured levels of dangling bonds at Si and SiC under SiO₂, HSE06 was 0.58 eV off on average (28% of the gap). That failed our check, as it did no better between like cases than predicting no change. On Si its +1/0 levels were on average 0.31 eV too low (28%), and its 0/−1 levels 0.13 eV too high (12%). On SiC those of a C adatom over a second-layer C, which may not be the measured centre, were 2.01 eV too high (62%). On the hollow site, which was tried afterwards, its +1/0 level was 0.43 eV too low (13%), and its 0/−1 level 0.92 eV too high (28%). Against 46 measured levels of main-group defects in bulk crystals, placed in the middle of such stacks' channels, HSE06 gave a value for 43, and was 0.13 eV off on average (7% of the gap). That missed our marks, but beat predicting no change between like cases. Against 24 measured levels of transition metals placed likewise, HSE06 was 0.18 eV off on average (13% of the gap). That passed our check. Against 9 measured levels in insulators, which are less surely assigned, HSE06 gave a value for 7, and was 0.54 eV off on average (8% of the insulator's calculated gap), mostly too low. That missed our marks, but beat predicting no change between like cases. Against 36 measured valence offsets at insulators, HSE06 was 0.73 eV off on average (36% of their size), mostly too low. That missed our marks, but beat predicting no change between like cases. HSE06's isotropic hyperfine couplings were a median of 22% from 9 measured ones. That missed our marks, but beat predicting no change between like cases. On Al₂O₃ on Al₀.₂₅Ga₀.₇₅N(0001): The disorder of so small a cell leaves a built-in field of about 0.6 V/nm in the film, in HSE06, which shifts its levels with depth. The Al₂O₃ has partly ordered, following the crystal, with its O in five planes, so it is no true glass, though its band edges are taken as the glass's."], "members": [{"member": "6.1 Å into the Al₀.₂₅Ga₀.₇₅N from interface 2, the N face, (000-1), of Al₀.₂₅Ga₀.₇₅N under Al₂O₃ (at N65, which was bonded to three Ga and one Al)", "HSE06": 0.57, "HISS": 0.99, "TASK": 0.0, "r²SCAN": 0.02}, {"member": "4.0 Å into the Al₀.₂₅Ga₀.₇₅N from interface 1, the Ga face, (0001), of Al₀.₂₅Ga₀.₇₅N under Al₂O₃ (at N92, which was bonded to two Al and two Ga)", "HSE06": 0.61, "HISS": 1.04, "TASK": 0.0, "r²SCAN": 0.04}, {"member": "1.5 Å into the Al₀.₂₅Ga₀.₇₅N from interface 1, the Ga face, (0001), of Al₀.₂₅Ga₀.₇₅N under Al₂O₃ (at N122, which was bonded to three Ga and one Al)", "note": "In HSE06's charge +3, +2 and +1 a neighbouring O has moved into the vacant site and left its own, which makes another defect. So a level between such a charge and another joins two different defects. In HSE06 these atoms have left their sites in the clean stack, by up to 2.6 Å: in charge +3, O181. The energies and levels of such a charge include that rearrangement.", "HSE06": 2.12, "HISS": 2.62, "TASK": 1.69, "r²SCAN": 1.5}], "agreement": {"margin": 0.05, "HISS against HSE06": {"on_each_member's_sign": {"agree": 3, "disagree": 0}, "on_each_pair's_order": {"agree": 2, "disagree": 0, "too_close_to_tell": 1}, "mean_difference": 0.45, "mean_absolute_difference_as_percent_of_the_mean_size": 40.9, "mean_absolute_difference_in_changes_between_members_as_percent_of_their_mean_size": 5.2}, "TASK against HSE06": {"on_each_member's_sign": {"agree": 1, "disagree": 0, "too_close_to_tell": 2}, "on_each_pair's_order": {"agree": 2, "disagree": 0, "too_close_to_tell": 1}, "mean_difference": -0.537, "mean_absolute_difference_as_percent_of_the_mean_size": 48.8, "mean_absolute_difference_in_changes_between_members_as_percent_of_their_mean_size": 11.6}, "r²SCAN against HSE06": {"on_each_member's_sign": {"agree": 1, "disagree": 0, "too_close_to_tell": 2}, "on_each_pair's_order": {"agree": 2, "disagree": 0, "too_close_to_tell": 1}, "mean_difference": -0.58, "mean_absolute_difference_as_percent_of_the_mean_size": 52.7, "mean_absolute_difference_in_changes_between_members_as_percent_of_their_mean_size": 4.5}}}, {"quantity": "the level +2/+1, in eV over the valence edge of Al₀.₂₅Ga₀.₇₅N", "methods_and_checks": ["Plane-wave PAW DFT, with waves that fade out about a cutoff of 510 eV and end at 561, the one k-point (¼, ¼, ¼) and 0.01 eV of Gaussian smearing. The meta-GGA r²SCAN and the screened hybrid HSE06 each relaxed all the atoms, at a fixed lattice. Each cell is a periodic stack of 200 to 350 atoms or so, and a charge's images are corrected for in a model of layered dielectrics. Each charge has the lowest form that a search found near that site with the charge kept at the defect. Where a level lies outside the stack's gap, one of its charges is only metastable, and may lie several eV over a form that gives its carrier to the bands. A layer's band edges are calculated apart, in the same functional on a k-mesh, and lined up by the potential at its inner atoms. They are the bulk material's, and lack a thin layer's confinement, though a monolayer's are those of the lone sheet. A crystal's have r²SCAN's shift from spin–orbit coupling, which nothing else has, and a glass's lie in the tails of its bands. Against 10 measured levels of dangling bonds at Si and SiC under SiO₂, HSE06 was 0.58 eV off on average (28% of the gap). That failed our check, as it did no better between like cases than predicting no change. On Si its +1/0 levels were on average 0.31 eV too low (28%), and its 0/−1 levels 0.13 eV too high (12%). On SiC those of a C adatom over a second-layer C, which may not be the measured centre, were 2.01 eV too high (62%). On the hollow site, which was tried afterwards, its +1/0 level was 0.43 eV too low (13%), and its 0/−1 level 0.92 eV too high (28%). Against 46 measured levels of main-group defects in bulk crystals, placed in the middle of such stacks' channels, HSE06 gave a value for 43, and was 0.13 eV off on average (7% of the gap). That missed our marks, but beat predicting no change between like cases. Against 24 measured levels of transition metals placed likewise, HSE06 was 0.18 eV off on average (13% of the gap). That passed our check. Against 9 measured levels in insulators, which are less surely assigned, HSE06 gave a value for 7, and was 0.54 eV off on average (8% of the insulator's calculated gap), mostly too low. That missed our marks, but beat predicting no change between like cases. Against 36 measured valence offsets at insulators, HSE06 was 0.73 eV off on average (36% of their size), mostly too low. That missed our marks, but beat predicting no change between like cases. HSE06's isotropic hyperfine couplings were a median of 22% from 9 measured ones. That missed our marks, but beat predicting no change between like cases. On Al₂O₃ on Al₀.₂₅Ga₀.₇₅N(0001): The disorder of so small a cell leaves a built-in field of about 0.6 V/nm in the film, in HSE06, which shifts its levels with depth. The Al₂O₃ has partly ordered, following the crystal, with its O in five planes, so it is no true glass, though its band edges are taken as the glass's."], "members": [{"member": "6.1 Å into the Al₀.₂₅Ga₀.₇₅N from interface 2, the N face, (000-1), of Al₀.₂₅Ga₀.₇₅N under Al₂O₃ (at N65, which was bonded to three Ga and one Al)", "note": "In HSE06 these two charges are never the lowest together.", "HSE06": 0.54, "HISS": 0.97, "TASK": -0.08, "r²SCAN": 0.02}, {"member": "4.0 Å into the Al₀.₂₅Ga₀.₇₅N from interface 1, the Ga face, (0001), of Al₀.₂₅Ga₀.₇₅N under Al₂O₃ (at N92, which was bonded to two Al and two Ga)", "note": "In HSE06 these two charges are never the lowest together.", "HSE06": 0.6, "HISS": 1.05, "TASK": -0.06, "r²SCAN": 0.07}, {"member": "1.5 Å into the Al₀.₂₅Ga₀.₇₅N from interface 1, the Ga face, (0001), of Al₀.₂₅Ga₀.₇₅N under Al₂O₃ (at N122, which was bonded to three Ga and one Al)", "note": "In HSE06 these two charges are never the lowest together. In HSE06's charge +3, +2 and +1 a neighbouring O has moved into the vacant site and left its own, which makes another defect. So a level between such a charge and another joins two different defects. In HSE06 these atoms have left their sites in the clean stack, by up to 2.6 Å: in charge +3, O181. The energies and levels of such a charge include that rearrangement.", "HSE06": 1.45, "HISS": 1.95, "TASK": 1.03, "r²SCAN": 0.91}], "agreement": {"margin": 0.05, "HISS against HSE06": {"on_each_member's_sign": {"agree": 3, "disagree": 0}, "on_each_pair's_order": {"agree": 3, "disagree": 0}, "mean_difference": 0.46, "mean_absolute_difference_as_percent_of_the_mean_size": 53.3, "mean_absolute_difference_in_changes_between_members_as_percent_of_their_mean_size": 7.7}, "TASK against HSE06": {"on_each_member's_sign": {"agree": 1, "disagree": 2}, "on_each_pair's_order": {"agree": 2, "disagree": 0, "too_close_to_tell": 1}, "mean_difference": -0.567, "mean_absolute_difference_as_percent_of_the_mean_size": 65.6, "mean_absolute_difference_in_changes_between_members_as_percent_of_their_mean_size": 26.4}, "r²SCAN against HSE06": {"on_each_member's_sign": {"agree": 2, "disagree": 0, "too_close_to_tell": 1}, "on_each_pair's_order": {"agree": 2, "disagree": 0, "too_close_to_tell": 1}, "mean_difference": -0.53, "mean_absolute_difference_as_percent_of_the_mean_size": 61.4, "mean_absolute_difference_in_changes_between_members_as_percent_of_their_mean_size": 2.2}}}, {"quantity": "the level +1/0, in eV over the valence edge of Al₀.₂₅Ga₀.₇₅N", "methods_and_checks": ["Plane-wave PAW DFT, with waves that fade out about a cutoff of 510 eV and end at 561, the one k-point (¼, ¼, ¼) and 0.01 eV of Gaussian smearing. The meta-GGA r²SCAN and the screened hybrid HSE06 each relaxed all the atoms, at a fixed lattice. Each cell is a periodic stack of 200 to 350 atoms or so, and a charge's images are corrected for in a model of layered dielectrics. Each charge has the lowest form that a search found near that site with the charge kept at the defect. Where a level lies outside the stack's gap, one of its charges is only metastable, and may lie several eV over a form that gives its carrier to the bands. A layer's band edges are calculated apart, in the same functional on a k-mesh, and lined up by the potential at its inner atoms. They are the bulk material's, and lack a thin layer's confinement, though a monolayer's are those of the lone sheet. A crystal's have r²SCAN's shift from spin–orbit coupling, which nothing else has, and a glass's lie in the tails of its bands. Against 10 measured levels of dangling bonds at Si and SiC under SiO₂, HSE06 was 0.58 eV off on average (28% of the gap). That failed our check, as it did no better between like cases than predicting no change. On Si its +1/0 levels were on average 0.31 eV too low (28%), and its 0/−1 levels 0.13 eV too high (12%). On SiC those of a C adatom over a second-layer C, which may not be the measured centre, were 2.01 eV too high (62%). On the hollow site, which was tried afterwards, its +1/0 level was 0.43 eV too low (13%), and its 0/−1 level 0.92 eV too high (28%). Against 46 measured levels of main-group defects in bulk crystals, placed in the middle of such stacks' channels, HSE06 gave a value for 43, and was 0.13 eV off on average (7% of the gap). That missed our marks, but beat predicting no change between like cases. Against 24 measured levels of transition metals placed likewise, HSE06 was 0.18 eV off on average (13% of the gap). That passed our check. Against 9 measured levels in insulators, which are less surely assigned, HSE06 gave a value for 7, and was 0.54 eV off on average (8% of the insulator's calculated gap), mostly too low. That missed our marks, but beat predicting no change between like cases. Against 36 measured valence offsets at insulators, HSE06 was 0.73 eV off on average (36% of their size), mostly too low. That missed our marks, but beat predicting no change between like cases. HSE06's isotropic hyperfine couplings were a median of 22% from 9 measured ones. That missed our marks, but beat predicting no change between like cases. On Al₂O₃ on Al₀.₂₅Ga₀.₇₅N(0001): The disorder of so small a cell leaves a built-in field of about 0.6 V/nm in the film, in HSE06, which shifts its levels with depth. The Al₂O₃ has partly ordered, following the crystal, with its O in five planes, so it is no true glass, though its band edges are taken as the glass's."], "members": [{"member": "6.1 Å into the Al₀.₂₅Ga₀.₇₅N from interface 2, the N face, (000-1), of Al₀.₂₅Ga₀.₇₅N under Al₂O₃ (at N65, which was bonded to three Ga and one Al)", "HSE06": 3.33, "HISS": 3.84, "TASK": 2.91, "r²SCAN": 2.67}, {"member": "4.0 Å into the Al₀.₂₅Ga₀.₇₅N from interface 1, the Ga face, (0001), of Al₀.₂₅Ga₀.₇₅N under Al₂O₃ (at N92, which was bonded to two Al and two Ga)", "HSE06": 3.32, "HISS": 3.86, "TASK": 2.92, "r²SCAN": 2.65}, {"member": "1.5 Å into the Al₀.₂₅Ga₀.₇₅N from interface 1, the Ga face, (0001), of Al₀.₂₅Ga₀.₇₅N under Al₂O₃ (at N122, which was bonded to three Ga and one Al)", "note": "In HSE06 these two charges are never the lowest together. In HSE06's charge +3, +2 and +1 a neighbouring O has moved into the vacant site and left its own, which makes another defect. So a level between such a charge and another joins two different defects. In HSE06 these atoms have left their sites in the clean stack, by up to 2.6 Å: in charge +3, O181. The energies and levels of such a charge include that rearrangement.", "HSE06": 4.08, "HISS": 4.69, "TASK": 3.75, "r²SCAN": 3.46}], "agreement": {"margin": 0.05, "HISS against HSE06": {"on_each_member's_sign": {"agree": 3, "disagree": 0}, "on_each_pair's_order": {"agree": 2, "disagree": 0, "too_close_to_tell": 1}, "mean_difference": 0.553, "mean_absolute_difference_as_percent_of_the_mean_size": 15.5, "mean_absolute_difference_in_changes_between_members_as_percent_of_their_mean_size": 13.2}, "TASK against HSE06": {"on_each_member's_sign": {"agree": 3, "disagree": 0}, "on_each_pair's_order": {"agree": 2, "disagree": 0, "too_close_to_tell": 1}, "mean_difference": -0.383, "mean_absolute_difference_as_percent_of_the_mean_size": 10.7, "mean_absolute_difference_in_changes_between_members_as_percent_of_their_mean_size": 11.8}, "r²SCAN against HSE06": {"on_each_member's_sign": {"agree": 3, "disagree": 0}, "on_each_pair's_order": {"agree": 2, "disagree": 0, "too_close_to_tell": 1}, "mean_difference": -0.65, "mean_absolute_difference_as_percent_of_the_mean_size": 18.2, "mean_absolute_difference_in_changes_between_members_as_percent_of_their_mean_size": 6.6}}}, {"quantity": "the level 0/−1, in eV over the valence edge of Al₀.₂₅Ga₀.₇₅N", "methods_and_checks": ["Plane-wave PAW DFT, with waves that fade out about a cutoff of 510 eV and end at 561, the one k-point (¼, ¼, ¼) and 0.01 eV of Gaussian smearing. The meta-GGA r²SCAN and the screened hybrid HSE06 each relaxed all the atoms, at a fixed lattice. Each cell is a periodic stack of 200 to 350 atoms or so, and a charge's images are corrected for in a model of layered dielectrics. Each charge has the lowest form that a search found near that site with the charge kept at the defect. Where a level lies outside the stack's gap, one of its charges is only metastable, and may lie several eV over a form that gives its carrier to the bands. A layer's band edges are calculated apart, in the same functional on a k-mesh, and lined up by the potential at its inner atoms. They are the bulk material's, and lack a thin layer's confinement, though a monolayer's are those of the lone sheet. A crystal's have r²SCAN's shift from spin–orbit coupling, which nothing else has, and a glass's lie in the tails of its bands. Against 10 measured levels of dangling bonds at Si and SiC under SiO₂, HSE06 was 0.58 eV off on average (28% of the gap). That failed our check, as it did no better between like cases than predicting no change. On Si its +1/0 levels were on average 0.31 eV too low (28%), and its 0/−1 levels 0.13 eV too high (12%). On SiC those of a C adatom over a second-layer C, which may not be the measured centre, were 2.01 eV too high (62%). On the hollow site, which was tried afterwards, its +1/0 level was 0.43 eV too low (13%), and its 0/−1 level 0.92 eV too high (28%). Against 46 measured levels of main-group defects in bulk crystals, placed in the middle of such stacks' channels, HSE06 gave a value for 43, and was 0.13 eV off on average (7% of the gap). That missed our marks, but beat predicting no change between like cases. Against 24 measured levels of transition metals placed likewise, HSE06 was 0.18 eV off on average (13% of the gap). That passed our check. Against 9 measured levels in insulators, which are less surely assigned, HSE06 gave a value for 7, and was 0.54 eV off on average (8% of the insulator's calculated gap), mostly too low. That missed our marks, but beat predicting no change between like cases. Against 36 measured valence offsets at insulators, HSE06 was 0.73 eV off on average (36% of their size), mostly too low. That missed our marks, but beat predicting no change between like cases. HSE06's isotropic hyperfine couplings were a median of 22% from 9 measured ones. That missed our marks, but beat predicting no change between like cases. On Al₂O₃ on Al₀.₂₅Ga₀.₇₅N(0001): The disorder of so small a cell leaves a built-in field of about 0.6 V/nm in the film, in HSE06, which shifts its levels with depth. The Al₂O₃ has partly ordered, following the crystal, with its O in five planes, so it is no true glass, though its band edges are taken as the glass's."], "members": [{"member": "6.1 Å into the Al₀.₂₅Ga₀.₇₅N from interface 2, the N face, (000-1), of Al₀.₂₅Ga₀.₇₅N under Al₂O₃ (at N65, which was bonded to three Ga and one Al)", "HSE06": 3.53, "HISS": 4.08, "TASK": 3.16, "r²SCAN": 2.97}, {"member": "4.0 Å into the Al₀.₂₅Ga₀.₇₅N from interface 1, the Ga face, (0001), of Al₀.₂₅Ga₀.₇₅N under Al₂O₃ (at N92, which was bonded to two Al and two Ga)", "HSE06": 3.56, "HISS": 4.12, "TASK": 3.18, "r²SCAN": 3.0}, {"member": "1.5 Å into the Al₀.₂₅Ga₀.₇₅N from interface 1, the Ga face, (0001), of Al₀.₂₅Ga₀.₇₅N under Al₂O₃ (at N122, which was bonded to three Ga and one Al)", "note": "In HSE06 these two charges are never the lowest together. In HSE06's charge +3, +2 and +1 a neighbouring O has moved into the vacant site and left its own, which makes another defect. So a level between such a charge and another joins two different defects. In HSE06 these atoms have left their sites in the clean stack, by up to 2.6 Å: in charge +3, O181. The energies and levels of such a charge include that rearrangement.", "HSE06": 3.33, "HISS": 3.88, "TASK": 2.98, "r²SCAN": 2.78}], "agreement": {"margin": 0.05, "HISS against HSE06": {"on_each_member's_sign": {"agree": 3, "disagree": 0}, "on_each_pair's_order": {"agree": 2, "disagree": 0, "too_close_to_tell": 1}, "mean_difference": 0.553, "mean_absolute_difference_as_percent_of_the_mean_size": 15.9, "mean_absolute_difference_in_changes_between_members_as_percent_of_their_mean_size": 4.3}, "TASK against HSE06": {"on_each_member's_sign": {"agree": 3, "disagree": 0}, "on_each_pair's_order": {"agree": 2, "disagree": 0, "too_close_to_tell": 1}, "mean_difference": -0.367, "mean_absolute_difference_as_percent_of_the_mean_size": 10.6, "mean_absolute_difference_in_changes_between_members_as_percent_of_their_mean_size": 13.0}, "r²SCAN against HSE06": {"on_each_member's_sign": {"agree": 3, "disagree": 0}, "on_each_pair's_order": {"agree": 2, "disagree": 0, "too_close_to_tell": 1}, "mean_difference": -0.557, "mean_absolute_difference_as_percent_of_the_mean_size": 16.0, "mean_absolute_difference_in_changes_between_members_as_percent_of_their_mean_size": 4.3}}}, {"quantity": "the formation energy of charge +3, in eV, with atoms exchanged with their elements and the Fermi level at the valence edge of Al₀.₂₅Ga₀.₇₅N", "methods_and_checks": ["Plane-wave PAW DFT, with waves that fade out about a cutoff of 510 eV and end at 561, the one k-point (¼, ¼, ¼) and 0.01 eV of Gaussian smearing. The meta-GGA r²SCAN and the screened hybrid HSE06 each relaxed all the atoms, at a fixed lattice. Each cell is a periodic stack of 200 to 350 atoms or so, and a charge's images are corrected for in a model of layered dielectrics. Each charge has the lowest form that a search found near that site with the charge kept at the defect. Where a level lies outside the stack's gap, one of its charges is only metastable, and may lie several eV over a form that gives its carrier to the bands. A layer's band edges are calculated apart, in the same functional on a k-mesh, and lined up by the potential at its inner atoms. They are the bulk material's, and lack a thin layer's confinement, though a monolayer's are those of the lone sheet. A crystal's have r²SCAN's shift from spin–orbit coupling, which nothing else has, and a glass's lie in the tails of its bands. Against 10 measured levels of dangling bonds at Si and SiC under SiO₂, HSE06 was 0.58 eV off on average (28% of the gap). That failed our check, as it did no better between like cases than predicting no change. On Si its +1/0 levels were on average 0.31 eV too low (28%), and its 0/−1 levels 0.13 eV too high (12%). On SiC those of a C adatom over a second-layer C, which may not be the measured centre, were 2.01 eV too high (62%). On the hollow site, which was tried afterwards, its +1/0 level was 0.43 eV too low (13%), and its 0/−1 level 0.92 eV too high (28%). Against 46 measured levels of main-group defects in bulk crystals, placed in the middle of such stacks' channels, HSE06 gave a value for 43, and was 0.13 eV off on average (7% of the gap). That missed our marks, but beat predicting no change between like cases. Against 24 measured levels of transition metals placed likewise, HSE06 was 0.18 eV off on average (13% of the gap). That passed our check. Against 9 measured levels in insulators, which are less surely assigned, HSE06 gave a value for 7, and was 0.54 eV off on average (8% of the insulator's calculated gap), mostly too low. That missed our marks, but beat predicting no change between like cases. Against 36 measured valence offsets at insulators, HSE06 was 0.73 eV off on average (36% of their size), mostly too low. That missed our marks, but beat predicting no change between like cases. HSE06's isotropic hyperfine couplings were a median of 22% from 9 measured ones. That missed our marks, but beat predicting no change between like cases. On Al₂O₃ on Al₀.₂₅Ga₀.₇₅N(0001): The disorder of so small a cell leaves a built-in field of about 0.6 V/nm in the film, in HSE06, which shifts its levels with depth. The Al₂O₃ has partly ordered, following the crystal, with its O in five planes, so it is no true glass, though its band edges are taken as the glass's."], "members": [{"member": "6.1 Å into the Al₀.₂₅Ga₀.₇₅N from interface 2, the N face, (000-1), of Al₀.₂₅Ga₀.₇₅N under Al₂O₃ (at N65, which was bonded to three Ga and one Al)", "HSE06": 0.14, "HISS": -0.73, "r²SCAN": 2.03}, {"member": "4.0 Å into the Al₀.₂₅Ga₀.₇₅N from interface 1, the Ga face, (0001), of Al₀.₂₅Ga₀.₇₅N under Al₂O₃ (at N92, which was bonded to two Al and two Ga)", "HSE06": 0.51, "HISS": -0.42, "r²SCAN": 2.45}, {"member": "1.5 Å into the Al₀.₂₅Ga₀.₇₅N from interface 1, the Ga face, (0001), of Al₀.₂₅Ga₀.₇₅N under Al₂O₃ (at N122, which was bonded to three Ga and one Al)", "note": "In HSE06's charge +3, +2 and +1 a neighbouring O has moved into the vacant site and left its own, which makes another defect. So a level between such a charge and another joins two different defects. In HSE06 these atoms have left their sites in the clean stack, by up to 2.6 Å: in charge +3, O181. The energies and levels of such a charge include that rearrangement.", "HSE06": -3.86, "HISS": -5.01, "r²SCAN": -1.88}], "agreement": {"margin": 0.05, "all methods": {"on_each_member's_sign": {"agree": 1, "disagree": 2}, "on_each_pair's_order": {"agree": 3, "disagree": 0}}, "HISS against HSE06": {"on_each_member's_sign": {"agree": 1, "disagree": 2}, "on_each_pair's_order": {"agree": 3, "disagree": 0}, "mean_difference": -0.983, "mean_absolute_difference_as_percent_of_the_mean_size": 65.4, "mean_absolute_difference_in_changes_between_members_as_percent_of_their_mean_size": 6.4}, "r²SCAN against HSE06": {"on_each_member's_sign": {"agree": 3, "disagree": 0}, "on_each_pair's_order": {"agree": 3, "disagree": 0}, "mean_difference": 1.94, "mean_absolute_difference_as_percent_of_the_mean_size": 128.8, "mean_absolute_difference_in_changes_between_members_as_percent_of_their_mean_size": 2.1}}}, {"quantity": "the formation energy of charge +2, in eV, with atoms exchanged with their elements and the Fermi level at the valence edge of Al₀.₂₅Ga₀.₇₅N", "methods_and_checks": ["Plane-wave PAW DFT, with waves that fade out about a cutoff of 510 eV and end at 561, the one k-point (¼, ¼, ¼) and 0.01 eV of Gaussian smearing. The meta-GGA r²SCAN and the screened hybrid HSE06 each relaxed all the atoms, at a fixed lattice. Each cell is a periodic stack of 200 to 350 atoms or so, and a charge's images are corrected for in a model of layered dielectrics. Each charge has the lowest form that a search found near that site with the charge kept at the defect. Where a level lies outside the stack's gap, one of its charges is only metastable, and may lie several eV over a form that gives its carrier to the bands. A layer's band edges are calculated apart, in the same functional on a k-mesh, and lined up by the potential at its inner atoms. They are the bulk material's, and lack a thin layer's confinement, though a monolayer's are those of the lone sheet. A crystal's have r²SCAN's shift from spin–orbit coupling, which nothing else has, and a glass's lie in the tails of its bands. Against 10 measured levels of dangling bonds at Si and SiC under SiO₂, HSE06 was 0.58 eV off on average (28% of the gap). That failed our check, as it did no better between like cases than predicting no change. On Si its +1/0 levels were on average 0.31 eV too low (28%), and its 0/−1 levels 0.13 eV too high (12%). On SiC those of a C adatom over a second-layer C, which may not be the measured centre, were 2.01 eV too high (62%). On the hollow site, which was tried afterwards, its +1/0 level was 0.43 eV too low (13%), and its 0/−1 level 0.92 eV too high (28%). Against 46 measured levels of main-group defects in bulk crystals, placed in the middle of such stacks' channels, HSE06 gave a value for 43, and was 0.13 eV off on average (7% of the gap). That missed our marks, but beat predicting no change between like cases. Against 24 measured levels of transition metals placed likewise, HSE06 was 0.18 eV off on average (13% of the gap). That passed our check. Against 9 measured levels in insulators, which are less surely assigned, HSE06 gave a value for 7, and was 0.54 eV off on average (8% of the insulator's calculated gap), mostly too low. That missed our marks, but beat predicting no change between like cases. Against 36 measured valence offsets at insulators, HSE06 was 0.73 eV off on average (36% of their size), mostly too low. That missed our marks, but beat predicting no change between like cases. HSE06's isotropic hyperfine couplings were a median of 22% from 9 measured ones. That missed our marks, but beat predicting no change between like cases. On Al₂O₃ on Al₀.₂₅Ga₀.₇₅N(0001): The disorder of so small a cell leaves a built-in field of about 0.6 V/nm in the film, in HSE06, which shifts its levels with depth. The Al₂O₃ has partly ordered, following the crystal, with its O in five planes, so it is no true glass, though its band edges are taken as the glass's."], "members": [{"member": "6.1 Å into the Al₀.₂₅Ga₀.₇₅N from interface 2, the N face, (000-1), of Al₀.₂₅Ga₀.₇₅N under Al₂O₃ (at N65, which was bonded to three Ga and one Al)", "HSE06": 0.74, "HISS": 0.29, "r²SCAN": 2.04}, {"member": "4.0 Å into the Al₀.₂₅Ga₀.₇₅N from interface 1, the Ga face, (0001), of Al₀.₂₅Ga₀.₇₅N under Al₂O₃ (at N92, which was bonded to two Al and two Ga)", "HSE06": 1.12, "HISS": 0.62, "r²SCAN": 2.46}, {"member": "1.5 Å into the Al₀.₂₅Ga₀.₇₅N from interface 1, the Ga face, (0001), of Al₀.₂₅Ga₀.₇₅N under Al₂O₃ (at N122, which was bonded to three Ga and one Al)", "note": "In HSE06's charge +3, +2 and +1 a neighbouring O has moved into the vacant site and left its own, which makes another defect. So a level between such a charge and another joins two different defects. In HSE06 these atoms have left their sites in the clean stack, by up to 2.6 Å: in charge +3, O181. The energies and levels of such a charge include that rearrangement.", "HSE06": -1.07, "HISS": -1.7, "r²SCAN": 0.22}], "agreement": {"margin": 0.05, "all methods": {"on_each_member's_sign": {"agree": 2, "disagree": 1}, "on_each_pair's_order": {"agree": 3, "disagree": 0}}, "HISS against HSE06": {"on_each_member's_sign": {"agree": 3, "disagree": 0}, "on_each_pair's_order": {"agree": 3, "disagree": 0}, "mean_difference": -0.527, "mean_absolute_difference_as_percent_of_the_mean_size": 53.9, "mean_absolute_difference_in_changes_between_members_as_percent_of_their_mean_size": 8.2}, "r²SCAN against HSE06": {"on_each_member's_sign": {"agree": 2, "disagree": 1}, "on_each_pair's_order": {"agree": 3, "disagree": 0}, "mean_difference": 1.31, "mean_absolute_difference_as_percent_of_the_mean_size": 134.1, "mean_absolute_difference_in_changes_between_members_as_percent_of_their_mean_size": 2.3}}}, {"quantity": "the formation energy of charge +1, in eV, with atoms exchanged with their elements and the Fermi level at the valence edge of Al₀.₂₅Ga₀.₇₅N", "methods_and_checks": ["Plane-wave PAW DFT, with waves that fade out about a cutoff of 510 eV and end at 561, the one k-point (¼, ¼, ¼) and 0.01 eV of Gaussian smearing. The meta-GGA r²SCAN and the screened hybrid HSE06 each relaxed all the atoms, at a fixed lattice. Each cell is a periodic stack of 200 to 350 atoms or so, and a charge's images are corrected for in a model of layered dielectrics. Each charge has the lowest form that a search found near that site with the charge kept at the defect. Where a level lies outside the stack's gap, one of its charges is only metastable, and may lie several eV over a form that gives its carrier to the bands. A layer's band edges are calculated apart, in the same functional on a k-mesh, and lined up by the potential at its inner atoms. They are the bulk material's, and lack a thin layer's confinement, though a monolayer's are those of the lone sheet. A crystal's have r²SCAN's shift from spin–orbit coupling, which nothing else has, and a glass's lie in the tails of its bands. Against 10 measured levels of dangling bonds at Si and SiC under SiO₂, HSE06 was 0.58 eV off on average (28% of the gap). That failed our check, as it did no better between like cases than predicting no change. On Si its +1/0 levels were on average 0.31 eV too low (28%), and its 0/−1 levels 0.13 eV too high (12%). On SiC those of a C adatom over a second-layer C, which may not be the measured centre, were 2.01 eV too high (62%). On the hollow site, which was tried afterwards, its +1/0 level was 0.43 eV too low (13%), and its 0/−1 level 0.92 eV too high (28%). Against 46 measured levels of main-group defects in bulk crystals, placed in the middle of such stacks' channels, HSE06 gave a value for 43, and was 0.13 eV off on average (7% of the gap). That missed our marks, but beat predicting no change between like cases. Against 24 measured levels of transition metals placed likewise, HSE06 was 0.18 eV off on average (13% of the gap). That passed our check. Against 9 measured levels in insulators, which are less surely assigned, HSE06 gave a value for 7, and was 0.54 eV off on average (8% of the insulator's calculated gap), mostly too low. That missed our marks, but beat predicting no change between like cases. Against 36 measured valence offsets at insulators, HSE06 was 0.73 eV off on average (36% of their size), mostly too low. That missed our marks, but beat predicting no change between like cases. HSE06's isotropic hyperfine couplings were a median of 22% from 9 measured ones. That missed our marks, but beat predicting no change between like cases. On Al₂O₃ on Al₀.₂₅Ga₀.₇₅N(0001): The disorder of so small a cell leaves a built-in field of about 0.6 V/nm in the film, in HSE06, which shifts its levels with depth. The Al₂O₃ has partly ordered, following the crystal, with its O in five planes, so it is no true glass, though its band edges are taken as the glass's."], "members": [{"member": "6.1 Å into the Al₀.₂₅Ga₀.₇₅N from interface 2, the N face, (000-1), of Al₀.₂₅Ga₀.₇₅N under Al₂O₃ (at N65, which was bonded to three Ga and one Al)", "HSE06": 1.28, "HISS": 1.26, "r²SCAN": 2.06}, {"member": "4.0 Å into the Al₀.₂₅Ga₀.₇₅N from interface 1, the Ga face, (0001), of Al₀.₂₅Ga₀.₇₅N under Al₂O₃ (at N92, which was bonded to two Al and two Ga)", "HSE06": 1.72, "HISS": 1.67, "r²SCAN": 2.53}, {"member": "1.5 Å into the Al₀.₂₅Ga₀.₇₅N from interface 1, the Ga face, (0001), of Al₀.₂₅Ga₀.₇₅N under Al₂O₃ (at N122, which was bonded to three Ga and one Al)", "note": "In HSE06's charge +3, +2 and +1 a neighbouring O has moved into the vacant site and left its own, which makes another defect. So a level between such a charge and another joins two different defects. In HSE06 these atoms have left their sites in the clean stack, by up to 2.6 Å: in charge +3, O181. The energies and levels of such a charge include that rearrangement.", "HSE06": 0.39, "HISS": 0.24, "r²SCAN": 1.13}], "agreement": {"margin": 0.05, "all methods": {"on_each_member's_sign": {"agree": 3, "disagree": 0}, "on_each_pair's_order": {"agree": 3, "disagree": 0}}, "HISS against HSE06": {"on_each_member's_sign": {"agree": 3, "disagree": 0}, "on_each_pair's_order": {"agree": 3, "disagree": 0}, "mean_difference": -0.0733, "mean_absolute_difference_as_percent_of_the_mean_size": 6.5, "mean_absolute_difference_in_changes_between_members_as_percent_of_their_mean_size": 9.8}, "r²SCAN against HSE06": {"on_each_member's_sign": {"agree": 3, "disagree": 0}, "on_each_pair's_order": {"agree": 3, "disagree": 0}, "mean_difference": 0.777, "mean_absolute_difference_as_percent_of_the_mean_size": 68.7, "mean_absolute_difference_in_changes_between_members_as_percent_of_their_mean_size": 5.3}}}, {"quantity": "the formation energy of charge 0, in eV, with atoms exchanged with their elements", "methods_and_checks": ["Plane-wave PAW DFT, with waves that fade out about a cutoff of 510 eV and end at 561, the one k-point (¼, ¼, ¼) and 0.01 eV of Gaussian smearing. The meta-GGA r²SCAN and the screened hybrid HSE06 each relaxed all the atoms, at a fixed lattice. Each cell is a periodic stack of 200 to 350 atoms or so, and a charge's images are corrected for in a model of layered dielectrics. Each charge has the lowest form that a search found near that site with the charge kept at the defect. Where a level lies outside the stack's gap, one of its charges is only metastable, and may lie several eV over a form that gives its carrier to the bands. A layer's band edges are calculated apart, in the same functional on a k-mesh, and lined up by the potential at its inner atoms. They are the bulk material's, and lack a thin layer's confinement, though a monolayer's are those of the lone sheet. A crystal's have r²SCAN's shift from spin–orbit coupling, which nothing else has, and a glass's lie in the tails of its bands. Against 10 measured levels of dangling bonds at Si and SiC under SiO₂, HSE06 was 0.58 eV off on average (28% of the gap). That failed our check, as it did no better between like cases than predicting no change. On Si its +1/0 levels were on average 0.31 eV too low (28%), and its 0/−1 levels 0.13 eV too high (12%). On SiC those of a C adatom over a second-layer C, which may not be the measured centre, were 2.01 eV too high (62%). On the hollow site, which was tried afterwards, its +1/0 level was 0.43 eV too low (13%), and its 0/−1 level 0.92 eV too high (28%). Against 46 measured levels of main-group defects in bulk crystals, placed in the middle of such stacks' channels, HSE06 gave a value for 43, and was 0.13 eV off on average (7% of the gap). That missed our marks, but beat predicting no change between like cases. Against 24 measured levels of transition metals placed likewise, HSE06 was 0.18 eV off on average (13% of the gap). That passed our check. Against 9 measured levels in insulators, which are less surely assigned, HSE06 gave a value for 7, and was 0.54 eV off on average (8% of the insulator's calculated gap), mostly too low. That missed our marks, but beat predicting no change between like cases. Against 36 measured valence offsets at insulators, HSE06 was 0.73 eV off on average (36% of their size), mostly too low. That missed our marks, but beat predicting no change between like cases. HSE06's isotropic hyperfine couplings were a median of 22% from 9 measured ones. That missed our marks, but beat predicting no change between like cases. On Al₂O₃ on Al₀.₂₅Ga₀.₇₅N(0001): The disorder of so small a cell leaves a built-in field of about 0.6 V/nm in the film, in HSE06, which shifts its levels with depth. The Al₂O₃ has partly ordered, following the crystal, with its O in five planes, so it is no true glass, though its band edges are taken as the glass's."], "members": [{"member": "6.1 Å into the Al₀.₂₅Ga₀.₇₅N from interface 2, the N face, (000-1), of Al₀.₂₅Ga₀.₇₅N under Al₂O₃ (at N65, which was bonded to three Ga and one Al)", "HSE06": 4.61, "HISS": 5.11, "r²SCAN": 4.73}, {"member": "4.0 Å into the Al₀.₂₅Ga₀.₇₅N from interface 1, the Ga face, (0001), of Al₀.₂₅Ga₀.₇₅N under Al₂O₃ (at N92, which was bonded to two Al and two Ga)", "HSE06": 5.04, "HISS": 5.53, "r²SCAN": 5.18}, {"member": "1.5 Å into the Al₀.₂₅Ga₀.₇₅N from interface 1, the Ga face, (0001), of Al₀.₂₅Ga₀.₇₅N under Al₂O₃ (at N122, which was bonded to three Ga and one Al)", "note": "In HSE06's charge +3, +2 and +1 a neighbouring O has moved into the vacant site and left its own, which makes another defect. So a level between such a charge and another joins two different defects. In HSE06 these atoms have left their sites in the clean stack, by up to 2.6 Å: in charge +3, O181. The energies and levels of such a charge include that rearrangement.", "HSE06": 4.47, "HISS": 4.93, "r²SCAN": 4.59}], "agreement": {"margin": 0.05, "all methods": {"on_each_member's_sign": {"agree": 3, "disagree": 0}, "on_each_pair's_order": {"agree": 3, "disagree": 0}}, "HISS against HSE06": {"on_each_member's_sign": {"agree": 3, "disagree": 0}, "on_each_pair's_order": {"agree": 3, "disagree": 0}, "mean_difference": 0.483, "mean_absolute_difference_as_percent_of_the_mean_size": 10.3, "mean_absolute_difference_in_changes_between_members_as_percent_of_their_mean_size": 7.0}, "r²SCAN against HSE06": {"on_each_member's_sign": {"agree": 3, "disagree": 0}, "on_each_pair's_order": {"agree": 3, "disagree": 0}, "mean_difference": 0.127, "mean_absolute_difference_as_percent_of_the_mean_size": 2.7, "mean_absolute_difference_in_changes_between_members_as_percent_of_their_mean_size": 3.5}}}, {"quantity": "the formation energy of charge −1, in eV, with atoms exchanged with their elements and the Fermi level at the valence edge of Al₀.₂₅Ga₀.₇₅N", "methods_and_checks": ["Plane-wave PAW DFT, with waves that fade out about a cutoff of 510 eV and end at 561, the one k-point (¼, ¼, ¼) and 0.01 eV of Gaussian smearing. The meta-GGA r²SCAN and the screened hybrid HSE06 each relaxed all the atoms, at a fixed lattice. Each cell is a periodic stack of 200 to 350 atoms or so, and a charge's images are corrected for in a model of layered dielectrics. Each charge has the lowest form that a search found near that site with the charge kept at the defect. Where a level lies outside the stack's gap, one of its charges is only metastable, and may lie several eV over a form that gives its carrier to the bands. A layer's band edges are calculated apart, in the same functional on a k-mesh, and lined up by the potential at its inner atoms. They are the bulk material's, and lack a thin layer's confinement, though a monolayer's are those of the lone sheet. A crystal's have r²SCAN's shift from spin–orbit coupling, which nothing else has, and a glass's lie in the tails of its bands. Against 10 measured levels of dangling bonds at Si and SiC under SiO₂, HSE06 was 0.58 eV off on average (28% of the gap). That failed our check, as it did no better between like cases than predicting no change. On Si its +1/0 levels were on average 0.31 eV too low (28%), and its 0/−1 levels 0.13 eV too high (12%). On SiC those of a C adatom over a second-layer C, which may not be the measured centre, were 2.01 eV too high (62%). On the hollow site, which was tried afterwards, its +1/0 level was 0.43 eV too low (13%), and its 0/−1 level 0.92 eV too high (28%). Against 46 measured levels of main-group defects in bulk crystals, placed in the middle of such stacks' channels, HSE06 gave a value for 43, and was 0.13 eV off on average (7% of the gap). That missed our marks, but beat predicting no change between like cases. Against 24 measured levels of transition metals placed likewise, HSE06 was 0.18 eV off on average (13% of the gap). That passed our check. Against 9 measured levels in insulators, which are less surely assigned, HSE06 gave a value for 7, and was 0.54 eV off on average (8% of the insulator's calculated gap), mostly too low. That missed our marks, but beat predicting no change between like cases. Against 36 measured valence offsets at insulators, HSE06 was 0.73 eV off on average (36% of their size), mostly too low. That missed our marks, but beat predicting no change between like cases. HSE06's isotropic hyperfine couplings were a median of 22% from 9 measured ones. That missed our marks, but beat predicting no change between like cases. On Al₂O₃ on Al₀.₂₅Ga₀.₇₅N(0001): The disorder of so small a cell leaves a built-in field of about 0.6 V/nm in the film, in HSE06, which shifts its levels with depth. The Al₂O₃ has partly ordered, following the crystal, with its O in five planes, so it is no true glass, though its band edges are taken as the glass's."], "members": [{"member": "6.1 Å into the Al₀.₂₅Ga₀.₇₅N from interface 2, the N face, (000-1), of Al₀.₂₅Ga₀.₇₅N under Al₂O₃ (at N65, which was bonded to three Ga and one Al)", "HSE06": 8.14, "HISS": 9.18, "r²SCAN": 7.7}, {"member": "4.0 Å into the Al₀.₂₅Ga₀.₇₅N from interface 1, the Ga face, (0001), of Al₀.₂₅Ga₀.₇₅N under Al₂O₃ (at N92, which was bonded to two Al and two Ga)", "HSE06": 8.6, "HISS": 9.65, "r²SCAN": 8.19}, {"member": "1.5 Å into the Al₀.₂₅Ga₀.₇₅N from interface 1, the Ga face, (0001), of Al₀.₂₅Ga₀.₇₅N under Al₂O₃ (at N122, which was bonded to three Ga and one Al)", "note": "In HSE06's charge +3, +2 and +1 a neighbouring O has moved into the vacant site and left its own, which makes another defect. So a level between such a charge and another joins two different defects. In HSE06 these atoms have left their sites in the clean stack, by up to 2.6 Å: in charge +3, O181. The energies and levels of such a charge include that rearrangement.", "HSE06": 7.8, "HISS": 8.81, "r²SCAN": 7.37}], "agreement": {"margin": 0.05, "all methods": {"on_each_member's_sign": {"agree": 3, "disagree": 0}, "on_each_pair's_order": {"agree": 3, "disagree": 0}}, "HISS against HSE06": {"on_each_member's_sign": {"agree": 3, "disagree": 0}, "on_each_pair's_order": {"agree": 3, "disagree": 0}, "mean_difference": 1.03, "mean_absolute_difference_as_percent_of_the_mean_size": 12.6, "mean_absolute_difference_in_changes_between_members_as_percent_of_their_mean_size": 5.0}, "r²SCAN against HSE06": {"on_each_member's_sign": {"agree": 3, "disagree": 0}, "on_each_pair's_order": {"agree": 3, "disagree": 0}, "mean_difference": -0.427, "mean_absolute_difference_as_percent_of_the_mean_size": 5.2, "mean_absolute_difference_in_changes_between_members_as_percent_of_their_mean_size": 3.8}}}]}